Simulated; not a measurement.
{"formula": "ZrCu2Zn3", "space_group": "P6/mmm", "property": "electron–phonon coupling and superconductivity", "method": {"name": "Harmonic phonons and their coupling to the electrons by linear response in r²SCAN, without spin–orbit coupling, and then the isotropic Eliashberg equations, with an assumed μ* of 0.13, the conventional value (arXiv:cond-mat/9604124), which we take at the phonons' root mean square energy", "program": "dft", "known_error": "In our tests on 39 superconductors it gave 0.3 to 5.5 times the measured transition temperature, and typically 1.3 times, on 20 its λ was typically 1.5 times the value inferred from experiment, and a few metals that hardly superconduct, or don't, got transitions of up to 12 K."}, "notes": ["The mesh of phonons stands for a supercell 12 Å wide. The electrons' smearing of 0.4 eV, with which the phonons were calculated, can hide a weak charge-density wave. For the sums over the Fermi surface, the phonons and their coupling were interpolated onto a much denser mesh.", "Our own script gets the gap at 0 K, which is Δ and not 2Δ, from the isotropic transition by Mitrović's fit, the coherence length from that gap, and the penetration depth from λ and the plasma energy, as means over directions for a crystal without defects."], "caution": "Some of these results are doubtful; see the notes after them.", "structure": {"cell": {"a": 4.949, "c": 4.101}, "sites": [["Zr", "1a", 0, 0, 0], ["Cu", "2c", "1/3", "2/3", 0], ["Zn", "3g", 0.5, 0, 0.5]], "relaxed_in": "r²SCAN", "starting_structure": "a calculated one from the Alexandria database"}, "values": {"electron_phonon_coupling_lambda": 0.49, "lambda_by_the_element_that_moves": {"Zr": 0.17, "Cu": 0.09, "Zn": 0.23}, "three_lowest_branches_share_of_lambda_percent": 60, "most_strongly_coupled_share_of_the_zone_that_gives_half_of_lambda_percent": 37, "superconducting_temperature_K": 0.68, "superconducting_temperature_at_other_mu_star_K": {"0.10": 1.2, "0.16": 0.34}, "superconducting_temperature_anisotropic_K": 0.79, "superconducting_temperature_by_mcmillans_formula_K": 0.79, "superconducting_temperature_by_allen_and_dynes_formula_K": 0.8, "superconducting_gap_meV": 0.1, "london_penetration_depth_nm": 53, "coherence_length_nm": 840, "sommerfeld_coefficient_with_phonon_enhancement_mJ_per_K2_per_mol_of_formula_units": 6.4, "states_of_both_spins_at_fermi_level_per_eV_per_atom": 0.3, "plasma_energy_eV": 4.6, "root_mean_square_fermi_speed_1e6_m_per_s": 0.62, "coupling_weighted_logarithmic_mean_phonon_energy_meV": 10, "coupling_weighted_root_mean_square_phonon_energy_meV": 13, "lambda_times_mean_square_phonon_energy_meV2": 86, "phonon_energy_below_which_half_of_lambda_lies_meV": 9.4, "highest_phonon_energy_meV": 42}, "ground_state": {"method": "r²SCAN", "program": "dft", "energy_above_hull_meV_per_atom": 2, "magnetic_order": "none"}, "notes_on_the_results": {"notes": ["The anisotropic transition temperature is from equations that let the gap vary over the Fermi surface, and follow the density of states away from the Fermi level. At a quarter of that temperature, the middle 90% of the states at the Fermi level have gaps of 0.065 to 0.138 meV, a spread of 66% of their mean. With a transition under 1 K, that spread is unsure, and isn't among the values.", "With an eighth of the points on the mesh for the Fermi surface, λ comes out within 1%, and the transition within 0.1 K. The full mesh's density of states is within 3% of the converged one. The phonons' own mesh wasn't refined. The phonons were calculated directly at none of the wavevectors that would double the primitive cell, so an instability there could be missed."]}, "run_times": {"this_property": ["r²SCAN single point, 2 runs (6 atoms): 8 s (150 k-points) and 15 s (1,200 k-points) on 4 vCPUs (Intel Xeon).", "r²SCAN relaxation (6 atoms, 576 k-points, 2 steps): 13 s on 4 vCPUs (Intel Xeon).", "r²SCAN DFPT electron–phonon coupling with its ground state, Boltzmann resistivity and Eliashberg equations (6 atoms, 9×9×9 k-mesh, 3×3×3 q-mesh, 20×20×20 fine k- and q-mesh): 9.4 min on 60 vCPUs (Intel Xeon).", "Together these used 9.5 vCPU-hours."]}}